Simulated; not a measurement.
{"formula": "Ba2CoGe2O7", "space_group": "P-42_1m", "property": "a calculation that gave no result", "of": {"calculation": "a search for hops corrected by DFT", "settings": {"ion": "Ba", "by": "interstitial", "directions": 3}}, "method": {"name": "a search for hops corrected by DFT, for the crystal as relaxed in r²SCAN+U (U = 2.3 eV on Co)", "program": "UPET 0.3.1, and the DFT code"}, "notes": ["The remaining notes are on the crystal's structure and ground state.", "In our tests on oxides, the gap in r²SCAN with a U missed measured ones by 0.5 eV on average, and was about as often too wide as too narrow.", "r²SCAN+U can choose the wrong magnetic order, or give one to a crystal that really has none."], "structure": {"cell": {"a": 8.398, "c": 5.564}, "sites": [["Ba", "4e", 0.1653, 0.6653, 0.4923], ["Co", "2a", 0, 0, 0], ["Ge", "4e", 0.3592, 0.8592, 0.0397], ["O", "2c", 0, 0.5, 0.8411], ["O", "4e", 0.3616, 0.8616, 0.7297], ["O", "8f", 0.0795, 0.1843, 0.8123]], "relaxed_in": "r²SCAN+U (U = 2.3 eV on Co)", "starting_structure": "a measured one from the Crystallography Open Database"}, "ground_state": {"method": "r²SCAN+U", "program": "dft", "energy_above_hull_meV_per_atom": 0, "magnetic_order": "antiferromagnetic"}, "notes_on_the_results": {"notes": ["No barrier is given for interstitial Ba in all three directions, since one candidate hop's saddle wasn't reached or wasn't sought, and the learned potential's rough energy halfway along it, 2.84 eV in this supercell, leaves open that this hop gives a lower path, once 0.05 eV is allowed for that energy's error. The search ran in the learned potential PET-OMat, in a supercell of 48 atoms that repeats every 10.1 Å, with the crystal's lattice held. The interstitial is made by adding Ba²⁺, against a uniform background charge. As the potential relaxes it in this supercell, without DFT, the interstitial can rest in several forms. Form A is at (0.01, 0.03, 0.57), with 4 O at 2.44 to 2.68 Å, 3 more O at 3.17 Å, 2 Co at 3.31 to 3.39 Å and 4 Ba at 3.49 to 3.78 Å. Form B, which is 3.42 eV higher, is at (0.14, 0.64, 0.13), with 7 O at 2.60 to 2.76 Å, 3 Ge at 2.92 to 2.96 Å and 1 Ba at 3.10 Å. In r²SCAN+U, form A is the lowest, and form B is 3.54 eV higher. Energies are counted from the interstitial's lowest form, and the potential's values, in the same supercell, are in brackets. Those values, all of the potential's other figures below and the lengths of the hops come from structures that the potential relaxed and DFT didn't. The interstitial's hops calculated in r²SCAN+U are one from form B to form B, in which 2 atoms move, but not in step, by 5.04 and 2.05 Å, with its saddle at 3.54 eV (3.44); one from form A to form B, of 3.49 Å, at 3.54 eV (3.44); one from form A to form B, in which 2 atoms move together, by 2.94 and 2.05 Å, at 3.54 eV (3.44); one from form A to form B, of 4.36 Å, at 3.55 eV (3.43). The potential's own energies, on structures that it relaxed and DFT didn't, give 3.43 eV in this supercell. Taken as they stand, DFT's give a path in all three directions at 3.54 eV. That figure is at best an upper limit, and doesn't count as a value. As the potential relaxes it, form A has equivalent places 0.6 Å apart, which the search counts as one. No saddle was sought for the step between them, so if the path needs that step, the barrier may be higher. In the supercell the potential has 0.62 eV for the saddle that limits its own easiest path, and on the same structures, with no atom moved, a second potential, MACE-MPA-0, has 0.42 eV."]}, "run_times": {"this_calculation": ["The learned potential PET-OMat, relaxations and nudged elastic bands for an interstitial's hops, then single points of the smaller cell in MACE-MPA-0 (49 atoms, at least 19 paths, minima and saddles relaxed again with 289 atoms): 4.2 h on 16 vCPUs (AMD EPYC).", "The learned potential PET-OMat, finite-difference Hessian to precondition DFT's steps, 6 runs (49 atoms): 20 to 26 s each on 4 vCPUs, summing to 2.4 min.", "r²SCAN+U single point, 22 runs (49 atoms, 1 k-point, spin-polarised, charged cell): 28 to 77 s each on 4 vCPUs (AMD EPYC), summing to 15 min.", "Together these used 69 vCPU-hours."]}}